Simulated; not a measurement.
{"formula": "Mg2Pd4BiSb", "space_group": "R-3m", "property": "electric field gradients and quadrupole couplings", "method": {"name": "r²SCAN", "program": "our DFT code", "known_error": "In our tests on 74 crystals, 83 quadrupole couplings of various elements lay typically 10% from the measured ones, and within 25% four times in five, though small ones can be far off."}, "notes": ["The gradients are for atoms at rest. Vzz is the tensor's principal value of largest size. A coupling is the size of eQVzz/h, for the isotope's tabulated quadrupole moment Q (Stone, IAEA, INDC(NDS)-0833, 2021, and for Bi arXiv:2503.19488). A site's number counts its element's sites in the structure's order. The gradients are calculated with harder PAW data than usual, which can change the gradients at elements other than Bi by about a tenth.", "Spin–orbit coupling is left out, which can move the gradients at and beside Bi and Sb. In our tests it moved some heavy elements' by next to nothing, and Bi's in Bi₂Se₃ by over half."], "caution": "Some of these results are doubtful; see the notes after them.", "values": {"sites": {"Mg": {"Vzz_1e21_V_per_m2": 0.23, "asymmetry": 0.0, "isotope": "25Mg", "quadrupole_coupling_size_MHz": 1.08, "highest_NQR_line_MHz": 0.325}, "Pd1": {"Vzz_1e21_V_per_m2": 1.18, "asymmetry": 0.0, "isotope": "105Pd", "quadrupole_coupling_size_MHz": 18.8, "highest_NQR_line_MHz": 5.63}, "Pd2": {"Vzz_1e21_V_per_m2": -0.87, "asymmetry": 0.0, "isotope": "105Pd", "quadrupole_coupling_size_MHz": 13.8, "highest_NQR_line_MHz": 4.15}, "Bi": {"Vzz_1e21_V_per_m2": 2.51, "asymmetry": 0.0, "Vzz_axis": "along c (towards a neighbouring Pd)", "isotope": "209Bi", "quadrupole_coupling_size_MHz": 25.6, "highest_NQR_line_MHz": 4.26}, "Sb": {"Vzz_1e21_V_per_m2": -2.06, "asymmetry": 0.0, "isotope": "121Sb", "quadrupole_coupling_size_MHz": 27.0, "highest_NQR_line_MHz": 8.11}}}, "structure": {"cell": {"a": 4.632, "c": 22.917}, "sites": [["Mg", "6c", 0, 0, 0.2499], ["Pd", "6c", 0, 0, 0.1289], ["Pd", "6c", 0, 0, 0.3808], ["Bi", "3a", 0, 0, 0], ["Sb", "3b", 0, 0, 0.5]], "relaxed_in": "r²SCAN", "starting_structure": "a calculated one from the Alexandria database"}, "ground_state": {"method": "r²SCAN", "program": "our DFT code", "energy_above_hull_meV_per_atom": 53, "magnetic_order": "none"}, "notes_on_the_results": {"notes": ["At Bi, a coarser mesh of k-points changes the gradient by 10%.", "By Löwdin's projections, Bi's p orbital along the axis of Vzz holds 1.25 electrons, and the two across it 1.24 each on average. These counts move charge from anions to cations, so they compare only between sites with like neighbours, and to about 0.03 electron. In our tests an imbalance of under 0.2 electron followed the gradient poorly.", "The gradient at Pd1 and Pd2 is what is left of large parts that cancel. In our repeats of gradients over 0.3 × 10²¹ V/m² that passed our other checks, our DFT code's and VASP's sizes differed by over a quarter at 3 of 36 sites of Pd and 12 of 55 of Pt.", "At Mg, Pd1, Pd2 and Sb, a coarser mesh of k-points may change the gradient by up to a quarter, or by 0.04 × 10²¹ V/m² where it is small."]}, "run_times": {"this_property": ["Our DFT code, r²SCAN single point with electric field gradients (8 atoms, 2,916 k-points, 800 eV cutoff): 31 s on 16 vCPUs (AMD EPYC).", "Our DFT code, r²SCAN single point with electric field gradients (8 atoms, 1,372 k-points, 800 eV cutoff): 62 s on 4 vCPUs (AMD EPYC).", "Our DFT code, r²SCAN single point (8 atoms, 784 k-points): 29 s on 4 vCPUs (AMD EPYC).", "Together these used 14 vCPU-minutes."]}}